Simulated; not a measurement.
{"formula": "SrSnIrO6", "space_group": "P-31c", "property": "orbital make-up of the electronic states", "method": {"name": "r²SCAN, with Löwdin's projections of the states", "program": "our DFT code", "known_error": "In our tests on 61 crystals, our DFT code and VASP agreed within 0.05 eV on a centre and 1 point on a share nine times in ten, but another choice of orbitals often changes a share by 10 to 60% of itself, and typically moves a centre by 0.1 eV, or by 0.3 for an early metal's d and 0.7 for a metal's p."}, "notes": ["Our DFT code projects the states on free atoms' orbitals, made orthogonal by Löwdin's method, and our own script averages over energy, so counts and shares are approximate.", "A shell's centre is the mean energy of the middle 80% of its filled states, over all its element's atoms, and its marks are the means around their 10% and 90% points. Its count includes its share of the bonds, so a formally empty shell has one too.", "What a shell has below the lowest energy that is counted, as in the 2s bands of N, O and F, is left out, so its count can be short.", "Energies are from the valence-band top, and states are counted down to −12 eV, or −17 for Sn 5s. A shell may have gaps between its marks, so its centre is a mean and needn't be a level. Weight in a distant band can pull a mark far out, and the centre too.", "The shares of the highest filled and the lowest empty state are means over any states that are degenerate with them. Those within 0.3 eV can differ, since a flatter band nearby can outweigh that state.", "The rest of the states lies in shells that aren't named, such as most elements' outer s, or in no orbital, as between the atoms. Most metals' empty p shells aren't projected on, so their neighbours' counts and shares take in part of that weight.", "The empty d shell of Sr is projected on for the shares, and not for the counts.", "The d shell of Sr is wide enough to take in part of the neighbours' states, so its weight in the filled states can be too high.", "These states are calculated without spin–orbit coupling, which would split Ir 5d and Sn 5p.", "The remaining notes are on the crystal's structure and ground state.", "The magnetic orders were compared without spin–orbit coupling, which is strong on Ir, and can change which is lowest.", "r²SCAN can choose the wrong magnetic order, or give one to a crystal that really has none."], "caution": "The crystal's structure or ground state is in some doubt; see the notes after the results.", "values": {"filled_shells": {"Sn 5s": {"electrons_per_atom": 0.7, "centre_eV": -6.34, "lower_mark_eV": -7.4, "upper_mark_eV": -3.2}, "Sn 5p": {"electrons_per_atom": 0.8, "centre_eV": -4.28, "lower_mark_eV": -6.4, "upper_mark_eV": -1.8}, "Ir 5d": {"electrons_per_atom": 6.0, "centre_eV": -4.81, "lower_mark_eV": -6.7, "upper_mark_eV": -0.4}, "O 2p": {"electrons_per_atom": 4.9, "centre_eV": -2.84, "lower_mark_eV": -6.0, "upper_mark_eV": -0.9}}, "shares_within_0.3_eV_of_the_valence_band_top_percent": {"O 2p": 61, "Ir 5d": 34, "Sr 4d": 1, "Sn 5p": 1, "the rest": 2}, "shares_within_0.3_eV_of_the_conduction_band_bottom_percent": {"Ir 5d": 49, "O 2p": 43, "Sr 4d": 2, "Sn 5s": 2, "Sn 5p": 1, "the rest": 2}, "shares_of_the_highest_filled_state_percent": {"O 2p": 64, "Ir 5d": 34, "Sr 4d": 1, "the rest": 1}, "shares_of_the_lowest_empty_state_percent": {"Ir 5d": 51, "O 2p": 40, "Sr 4d": 3, "Sn 5s": 3, "Sn 5p": 1, "the rest": 2}}, "structure": {"cell": {"a": 5.324, "c": 10.636}, "sites": [["Sr", "2b", 0, 0, 0], ["Sn", "2c", "1/3", "2/3", 0.25], ["Ir", "2d", "2/3", "1/3", 0.25], ["O", "12i", 0.0195, 0.3833, 0.6477]], "relaxed_in": "r²SCAN", "starting_structure": "a calculated one from the Alexandria database"}, "ground_state": {"method": "r²SCAN", "program": "our DFT code", "energy_above_hull_meV_per_atom": 29, "magnetic_order": "antiferromagnetic", "kind_of_order_is_decided_in_this_method": false}, "notes_on_the_results": {"notes": ["The remaining notes are on the crystal's structure and ground state.", "The magnetic order is undecided, since the states that were compared may fill their orbitals differently.", "Without a U, the gap in r²SCAN of a compound with moments on an open d shell can be several times too narrow."]}, "run_times": {"this_property": ["Our DFT code, r²SCAN single point with density of states, 2 runs (36 atoms, 72 k-points, 396-point k-mesh for the density of states, spin-polarised): 2.1 to 2.5 min each on 16 vCPUs (AMD EPYC).", "Of these, the runs added for the analysis of the shells (methods run: r²SCAN) used 33 vCPU-minutes.", "Of these, the runs added for the analysis of the band edges (methods run: r²SCAN) used 40 vCPU-minutes.", "A calculation may also rest on runs that weren't added for it."]}}